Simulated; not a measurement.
{"series": "Ir(CF3C(O)CC(CF3)O)(CO)2* → Ir(CO)2* + CF3C(O)CC(CF3)O*, on the clean faces of conductors", "what_changes": "the face", "about": "These values are gathered from the members' own records, and the series may have further members that aren't given here. A pair of members is compared in the methods that have both. The methods disagree on it if two put it in opposite orders, each by more than any stated margin, and it's otherwise too close to tell if one is within that margin. Signs are counted likewise. A percentage is null where the mean size is within the margin. Agreement between methods doesn't show that they're right.", "quantities": [{"quantity": "the reaction's energy, in eV", "methods_and_checks": ["Plane-wave PAW DFT. rev-vdW-DF2 made the structures and vibrations, from starts that learned potentials proposed, and r²SCAN+rVV10, optB88-vdW and RPBE are single points on those structures. optB88-vdW is close kin to rev-vdW-DF2, so their agreement shows little, and RPBE has no dispersion, so it binds large fragments too weakly. A star marks what is adsorbed. Each fragment is alone in its cell on a clean face, where a film that grows is crowded and rough. Energies are electronic, with no zero-point energy unless they say so. Against 9 binding energies of H, O and small molecules on Ru, Rh and Ir, derived from measurements, the mean absolute error was 0.33 eV (29% of the mean size) in rev-vdW-DF2, 0.49 (43%) in r²SCAN+rVV10, 0.33 (29%) in optB88-vdW and 0.29 (25%) in RPBE. In rev-vdW-DF2, all of them were too strong. RPBE's error is mostly that of NH₃ and two alkanes, which it binds too weakly or not at all. In rev-vdW-DF2, 7 differences between them of over 0.2 eV (0.61 on average) were 25% off, and 100% had the right sign. So rev-vdW-DF2 missed our pass mark (0.2 eV and 25%, with differences under 50% off and 85% right in sign). Trends between faces are barely tested. No measured case had a halogen, a precursor or a large ligand, or was on Mo or a compound. In all 26 whole reactions that were checked against tabulated enthalpies (of metal halides, carbonyls and RuO₄), all four methods put the way from the gaseous precursor to the film too far uphill, by a mean 1.6 to 1.9 eV a molecule (47% to 57% of the mean size). Their spread doesn't show this error, and how it's shared among the steps is unknown."], "members": [{"member": "Ir(100)", "rev-vdW-DF2": -0.46, "r²SCAN+rVV10": -0.61, "optB88-vdW": -0.4, "RPBE": -0.57}, {"member": "Ir(111)", "rev-vdW-DF2": 0.15, "r²SCAN+rVV10": 0.22, "optB88-vdW": 0.08, "RPBE": -0.37}, {"member": "Ir(211)", "rev-vdW-DF2": -0.93, "r²SCAN+rVV10": -0.91, "optB88-vdW": -0.95, "RPBE": -1.42}], "agreement": {"margin": 0.05, "all methods but RPBE": {"on_each_member's_sign": {"agree": 3, "disagree": 0}, "on_each_pair's_order": {"agree": 3, "disagree": 0}}, "all methods": {"on_each_member's_sign": {"agree": 2, "disagree": 1}, "on_each_pair's_order": {"agree": 3, "disagree": 0}}, "r²SCAN+rVV10 against rev-vdW-DF2": {"on_each_member's_sign": {"agree": 3, "disagree": 0}, "on_each_pair's_order": {"agree": 3, "disagree": 0}, "mean_difference": -0.02, "mean_absolute_difference_as_percent_of_the_mean_size": 15.6, "mean_absolute_difference_in_changes_between_members_as_percent_of_their_mean_size": 20.4}, "optB88-vdW against rev-vdW-DF2": {"on_each_member's_sign": {"agree": 3, "disagree": 0}, "on_each_pair's_order": {"agree": 3, "disagree": 0}, "mean_difference": -0.01, "mean_absolute_difference_as_percent_of_the_mean_size": 9.7, "mean_absolute_difference_in_changes_between_members_as_percent_of_their_mean_size": 12.0}, "RPBE against rev-vdW-DF2": {"on_each_member's_sign": {"agree": 2, "disagree": 1}, "on_each_pair's_order": {"agree": 3, "disagree": 0}, "mean_difference": -0.373, "mean_absolute_difference_as_percent_of_the_mean_size": 72.7, "mean_absolute_difference_in_changes_between_members_as_percent_of_their_mean_size": 38.0}}}, {"quantity": "the barrier, as the rise from the reactants to the highest of them, the top and the products, in eV", "methods_and_checks": ["Plane-wave PAW DFT. rev-vdW-DF2 made the structures and vibrations, from starts that learned potentials proposed, and r²SCAN+rVV10, optB88-vdW and RPBE are single points on those structures. optB88-vdW is close kin to rev-vdW-DF2, so their agreement shows little, and RPBE has no dispersion, so it binds large fragments too weakly. A star marks what is adsorbed. Each fragment is alone in its cell on a clean face, where a film that grows is crowded and rough. Energies are electronic, with no zero-point energy unless they say so. Against 15 barriers of small molecules on Ru, Rh, Ir and NiAl, derived from measurements (three are those of functionals that match molecular beams, one of them RPBE), the mean absolute error was 0.41 eV (46% of the mean size) in rev-vdW-DF2, 0.50 (55%) in r²SCAN+rVV10, 0.35 (39%) in optB88-vdW and 0.16 (18%) in RPBE. On average rev-vdW-DF2 put the 7 from the gas 0.56 eV (77%) too low, the 5 splittings on the surface 0.29 eV (31%) too low and the 3 recombinations 0.28 eV (22%) too high. In rev-vdW-DF2, 29 differences between them of over 0.2 eV (0.87 on average) were 58% off, and 86% had the right sign. So rev-vdW-DF2 missed our pass mark (0.2 eV and 25%, with differences under 50% off and 85% right in sign). RPBE met it. Trends between faces are barely tested. No measured case had a halogen, a precursor or a large ligand, or was on Mo or a silicide. In all 26 whole reactions that were checked against tabulated enthalpies (of metal halides, carbonyls and RuO₄), all four methods put the way from the gaseous precursor to the film too far uphill, by a mean 1.6 to 1.9 eV a molecule (47% to 57% of the mean size). Their spread doesn't show this error, and how it's shared among the steps is unknown."], "members": [{"member": "Ir(100)", "rev-vdW-DF2": 0.2, "r²SCAN+rVV10": 0.21, "optB88-vdW": 0.17, "RPBE": 0.15}, {"member": "Ir(111)", "rev-vdW-DF2": 0.5, "r²SCAN+rVV10": 0.53, "optB88-vdW": 0.45, "RPBE": 0.36}, {"member": "Ir(211)", "rev-vdW-DF2": 0.14, "r²SCAN+rVV10": 0.19, "optB88-vdW": 0.06, "RPBE": 0.0}], "agreement": {"margin": 0.05, "all methods but RPBE": {"on_each_member's_sign": {"agree": 3, "disagree": 0}, "on_each_pair's_order": {"agree": 2, "disagree": 0, "too_close_to_tell": 1}}, "all methods": {"on_each_member's_sign": {"agree": 2, "disagree": 0, "too_close_to_tell": 1}, "on_each_pair's_order": {"agree": 2, "disagree": 0, "too_close_to_tell": 1}}, "r²SCAN+rVV10 against rev-vdW-DF2": {"on_each_member's_sign": {"agree": 3, "disagree": 0}, "on_each_pair's_order": {"agree": 2, "disagree": 0, "too_close_to_tell": 1}, "mean_difference": 0.03, "mean_absolute_difference_as_percent_of_the_mean_size": 10.7, "mean_absolute_difference_in_changes_between_members_as_percent_of_their_mean_size": 11.1}, "optB88-vdW against rev-vdW-DF2": {"on_each_member's_sign": {"agree": 3, "disagree": 0}, "on_each_pair's_order": {"agree": 3, "disagree": 0}, "mean_difference": -0.0533, "mean_absolute_difference_as_percent_of_the_mean_size": 19.0, "mean_absolute_difference_in_changes_between_members_as_percent_of_their_mean_size": 13.9}, "RPBE against rev-vdW-DF2": {"on_each_member's_sign": {"agree": 2, "disagree": 0, "too_close_to_tell": 1}, "on_each_pair's_order": {"agree": 3, "disagree": 0}, "mean_difference": -0.11, "mean_absolute_difference_as_percent_of_the_mean_size": 39.3, "mean_absolute_difference_in_changes_between_members_as_percent_of_their_mean_size": 25.0}}}]}